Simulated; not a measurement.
{"formula": "C15H10AgN5O4", "space_group": "P2_1", "property": "surface energy and band edges", "of": {"face": "(0 1 0)", "terminations": ["N, with C at 1.02 Å, O (out of HO) at 1.32 Å, H at 1.87 Å, half a plane of C at 2.26 Å, N (out of CN) at 2.37 Å, CO (out of CHO) at 2.62 Å, H (out of CH2) at 2.89 Å, CO at 3.15 Å, C at 3.80 Å, half a plane of H at 4.06 Å and C at 4.39 Å beneath it as cut", "half a plane of H, with CH (out of CH2) at 0.99 Å, H (out of CHO) at 1.35 Å, C (out of CN) at 1.56 Å, half a plane of C at 1.77 Å, H (out of HO) at 2.68 Å, C at 2.88 Å, C at 3.09 Å, N at 3.34 Å, C at 3.65 Å, CH at 3.86 Å and H at 4.32 Å beneath it as cut"]}, "method": {"name": "r²SCAN+rVV10 on a slab", "program": "dft"}, "notes": ["The cut isn't flat, but goes round some atoms.", "The slab's two sides differ, so its energy and stress are their means, and any pair of numbers is in the order of the terminations.", "The slab is bare and stoichiometric. A learned potential (PET-OMat) chose its cut.", "The remaining notes are on the crystal's structure and ground state.", "r²SCAN+rVV10 puts Cu's and Ag's filled d levels too high, so such a compound's gap is typically 0.6 to 1.1 eV too narrow, and can close."], "caution": "Some of these results are doubtful; see the notes after them.", "structure": {"cell": {"a": 3.624, "b": 11.996, "c": 16.718, "beta": 90.44}, "sites": [["Ag", "2a", 0.0961, 0.0052, 0.2356], ["C", "2a", 0.0532, 0.8131, 0.4241], ["C", "2a", 0.1113, 0.8579, 0.4994], ["C", "2a", 0.1315, 0.5025, 0.082], ["C", "2a", 0.1542, 0.7027, 0.4068], ["C", "2a", 0.1791, 0.5632, 0.2975], ["C", "2a", 0.1844, 0.4764, 0.1633], ["C", "2a", 0.2239, 0.4276, 0.0225], ["C", "2a", 0.2695, 0.7952, 0.5603], ["C", "2a", 0.3214, 0.6387, 0.4667], ["C", "2a", 0.3347, 0.3733, 0.1839], ["C", "2a", 0.3767, 0.3249, 0.0416], ["C", "2a", 0.3734, 0.6857, 0.5426], ["C", "2a", 0.4098, 0.696, 0.856], ["C", "2a", 0.4311, 0.2995, 0.1224], ["C", "2a", 0.4634, 0.1199, 0.3964], ["O", "2a", 0.3086, 0.8736, 0.1408], ["O", "2a", 0.345, 0.3336, 0.7562], ["O", "2a", 0.3431, 0.4898, 0.3343], ["O", "2a", 0.3743, 0.2209, 0.8582], ["N", "2a", 0.0778, 0.6641, 0.3303], ["N", "2a", 0.0785, 0.5567, 0.2183], ["N", "2a", 0.2843, 0.6109, 0.8374], ["N", "2a", 0.3332, 0.0667, 0.3459], ["N", "2a", 0.4701, 0.3089, 0.8251], ["H", "2a", 0.016, 0.5831, 0.0665], ["H", "2a", 0.0291, 0.943, 0.5115], ["H", "2a", 0.0576, 0.2199, 0.7056], ["H", "2a", 0.0577, 0.1232, 0.806], ["H", "2a", 0.0758, 0.3632, 0.6223], ["H", "2a", 0.1793, 0.4496, 0.9604], ["H", "2a", 0.3161, 0.8307, 0.619], ["H", "2a", 0.3787, 0.3516, 0.2458], ["H", "2a", 0.4114, 0.5549, 0.454], ["H", "2a", 0.4558, 0.2669, -0.0048]], "relaxed_in": "r²SCAN+rVV10", "starting_structure": "a measured one from the Crystallography Open Database", "slab": {"atoms": 210, "thickness_A": 36.0, "surface_cell": {"a": 3.62, "b": 17.08, "gamma": 101.8}}}, "values": {"mean_surface_energy_J_per_m2": null, "ionisation_energy_eV": null, "electron_affinity_eV": null}, "ground_state": {"method": "r²SCAN+rVV10", "program": "dft", "energy_above_hull_meV_per_atom": 354, "magnetic_order": "none"}, "notes_on_the_results": {"notes": ["As cut, the slab has an electric field inside, from a polar cut or from charge that passes between its sides, and it wasn't relaxed. Another termination of this face needn't have one. Such a field tilts a slab's levels, and makes its energy depend on its thickness. So its figures are unreliable, and none is given as a value.", "The cut breaks 1.7 Ag–N (2.23 Å) bonds per nm², besides 1.7 Ag–N (2.86 Å) contacts and 3.3 H···O (1.85 to 1.91 Å) hydrogen bonds, for the two new faces together."], "on_the_method": {"known_error": "None applies, since it gives no value."}}, "run_times": {"this_property": ["The learned potential PET-OMat, first guess at the structure, which DFT may not use (70 atoms): 45 s on 4 vCPUs (AMD EPYC).", "The learned potential PET-OMat, screening and relaxations of candidate slabs, 4 runs: from 10 s (at most 128 atoms) to 7.8 min (at most 200 atoms, 3 faces) on 16 vCPUs (Intel Xeon), summing to 17 min.", "r²SCAN+rVV10 relaxation in a fixed cell, 2 runs (10 k-points, cell with vacuum): 62 s (70 atoms, 9 steps) and 1.8 min (140 atoms, 8 steps) on 16 vCPUs (Intel Xeon).", "r²SCAN+rVV10 single point, 8 runs: from 25 s (70 atoms, 8 k-points, cell with vacuum) to 12 min (210 atoms, 60 k-points, cell with vacuum) on 16 vCPUs (Intel Xeon), summing to 26 min.", "r²SCAN+rVV10 single point with band energies, 3 runs: from 13 s (70 atoms, 10 k-points, bands at 1 k-point) to 88 s (140 atoms, 12 k-points, bands at 21 k-points, cell with vacuum) on 16 vCPUs (Intel Xeon), summing to 2.3 min.", "HSE06 single point with band energies (70 atoms, 12 k-points, bands at 3 k-points): 79 s on 32 vCPUs (AMD EPYC).", "HSE06 single point (70 atoms, 8 k-points, cell with vacuum): 2.8 min on 16 vCPUs (Intel Xeon).", "Together these used 14 vCPU-hours.", "These runs were for 2 cuts of its faces together."]}}